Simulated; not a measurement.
{"formula": "YVFe11", "space_group": "Imm2", "property": "magnetic ground state among collinear orders", "method": {"name": "r²SCAN", "program": "dft", "known_error": "On metals of V to Ni other than oxides and halides in our tests, it told rightly whether a magnet has a net moment or is an antiferromagnet in 82 of 96, made strong magnets' net moments 14% too large on average, and gave moments to 13 of 22 that have no magnetic order. Its competing phases and elements may have used any of our builds. Put on one zero, their energies agreed within 0.13 meV per atom in nine of ten, but about one magnetic run in fifty ended in another state."}, "notes": ["The moments are spins alone, and a site's is that within a sphere whose radius is about 0.4 of its atom's shortest bond.", "A label such as Fe1 counts that element's sites, in the structure's order.", "Moments that are too large can reverse the polarisation's sign, as they do in iron.", "r²SCAN puts the magnetic metals Cr, Fe and Co too low in energy beside many of their compounds, so one that has been made can seem unstable, most of all where that element is among its competing phases.", "In our tests r²SCAN made most magnetic metals' net moments too large, a few by over half. A weak moment can be several times too large, and even a large one may not be real."], "caution": "Some of these results are doubtful; see the notes after them.", "values": {"magnetic_order": "ferrimagnetic", "kind_of_order_is_decided_in_this_method": true, "net_moment_μB_per_formula_unit": 24.93, "magnetisation_T": 1.68, "site_moments_μB": {"Y": -0.38, "V": -1.93, "Fe1": 2.76, "Fe2": 2.76, "Fe3": 2.7, "Fe4": 2.82, "Fe5": 2.91, "Fe6": 2.57}, "spin_polarisation_at_fermi_level_percent": -29, "list_of_orders": [{"order": "the ground state's order (spins opposed in all of the Fe1–V pairs at 2.33 Å, none of the Fe6–Fe6 pairs at 2.39 Å, none of the Fe2–Fe6 pairs at 2.43 Å, none of the Fe5–Fe5 pairs at 2.43 Å, none of the Fe4–Fe6 pairs at 2.45 Å and none at 2.49 Å)", "energy_meV_per_magnetic_atom": 0}, {"order": "spins opposed in all of the Fe1–V pairs at 2.33 Å, none of the Fe6–Fe6 pairs at 2.39 Å, none of the Fe2–Fe6 pairs at 2.43 Å, none of the Fe5–Fe5 pairs at 2.43 Å, half of the Fe4–Fe6 pairs at 2.45 Å and half at 2.49 Å", "energy_meV_per_magnetic_atom": 91}, {"order": "spins opposed in all of the Fe1–V pairs at 2.33 Å, none of the Fe6–Fe6 pairs at 2.39 Å, all of the Fe2–Fe6 pairs at 2.43 Å, none of the Fe5–Fe5 pairs at 2.43 Å, none of the Fe4–Fe6 pairs at 2.45 Å and none at 2.49 Å", "energy_meV_per_magnetic_atom": 94}]}, "structure": {"cell": {"a": 4.804, "b": 8.451, "c": 8.524}, "sites": [["Y", "2a", 0, 0, 0], ["V", "2a", 0, 0, 0.3712], ["Fe", "2a", 0, 0, 0.645], ["Fe", "2b", 0, 0.5, 0.2743], ["Fe", "2b", 0, 0.5, 0.7352], ["Fe", "4d", 0, 0.288, 0.5081], ["Fe", "4d", 0, 0.3561, 0.0082], ["Fe", "8e", 0.2513, 0.2511, 0.2555]], "relaxed_in": "r²SCAN", "starting_structure": "a calculated one from the Materials Project"}, "ground_state": {"method": "r²SCAN", "program": "dft", "energy_above_hull_meV_per_atom": 27}, "notes_on_the_results": {"notes": ["By their coarse meshes of k-points, the list's energies can be several meV off.", "The polarisation is averaged over about 0.1 eV, and is negative since it favours the minority spin.", "Spins are opposed in all of the Fe1–V pairs at 2.33 Å and in none of the Fe6–Fe6 pairs at 2.39 Å.", "This is the lowest state found from 54 collinear starts. The list's distances and energies, per V or Fe atom, are from rougher runs with fewer k-points, on the structure relaxed from parallel spins. Some spins of a parallel start turned over by themselves, so there is no relaxed parallel state to compare with. The list leaves out further states, from +161 up."]}}